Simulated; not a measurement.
{"formula": "C6H7Br2N", "space_group": "P2_1/c", "property": "relaxed structure and formation energy", "method": {"name": "r²SCAN+rVV10", "program": "dft", "known_error": "On molecular and organic crystals with hydrogen in our tests, none with a Hubbard U, it put 14 formation energies 0.1 eV per atom below their measured enthalpies, and made volumes 5% too small, on average. Its competing phases and elements may have used any of our builds. Put on one zero, their energies agreed within 0.13 meV per atom in nine of ten, but about one magnetic run in fifty ended in another state."}, "notes": ["The hull is built from a list of measured and predicted phases of these elements, in the same method. Most of those were relaxed by a learned potential and then loosely by DFT, which in a few left the potential's cell as it was.", "The formation energy leaves out zero-point energy, which matters with so much hydrogen, and in our tests those of compounds rich in N–H bonds lay 0.06 to 0.19 eV per atom below their measured enthalpies.", "The cohesive energy is relative to free atoms, and not to free molecules.", "An organic compound can lie far above the hull and still keep, since its bonds change only over high barriers.", "The groups are judged by their atoms' distances, and leave out bonds to metals.", "A label such as C1 counts that element's sites, in the structure's order.", "The formation energy is relative to graphite, H₂ molecules, N₂ molecules and solid Br₂.", "Our list of phases has no other structure of this formula, so none was compared.", "In a crystal of molecules, the gap in r²SCAN+rVV10 was typically 35 to 45% narrower than by G₀W₀ in our tests."], "values": {"formation_energy_eV_per_atom": -0.119, "energy_above_hull_meV_per_atom": 179, "cohesive_energy_eV_per_atom": 4.52, "band_gap_eV": 2.85, "gap_is_direct": true, "least_direct_gap_eV": 2.85, "density_g_per_cm3": 2.2, "volume_Å3_per_atom": 11.92, "magnetic_order": "none", "covalent_groups_of_non_metals_per_formula_unit": {"C6H7BrN": 1}, "dimensions_of_bonding": 0, "is_polar": false, "nearest_neighbours_Å": {"H–N": 1.05, "C–H": 1.08, "C–C": 1.38, "C–Br": 1.99, "H–Br": 2.13}, "neighbours": {"C1": "2 H at 1.09 Å (111° apart), 1 C at 1.48 Å and 1 Br at 1.99 Å (C–C–Br 109°)", "C2 and C4": "1 H at 1.08 to 1.09 Å and 2 C at 1.38 to 1.40 Å (C–C–C 119 to 120°)", "C3": "3 C (1 at 1.39, 1 at 1.40 and 1 at 1.48 Å)", "C5 and C6": "1 H at 1.08 Å, 1 N at 1.34 Å and 1 C at 1.38 to 1.39 Å (N–C–C 119 to 120°)", "H1, H2, H3, H4, H5 and H7": "1 C at 1.08 to 1.09 Å", "H6": "1 N at 1.05 Å, facing 1 Br at 2.13 Å (N–H···Br 164°)", "N": "1 H at 1.05 Å and 2 C at 1.34 Å (C–N–C 123°)", "Br1": "1 C at 1.99 Å", "Br2": "1 H at 2.13 Å"}, "lowest_mixture_of_other_formulas": [{"formula": "NH4Br", "space_group": "P-43m", "share_of_atoms": 0.375, "formation_energy_eV_per_atom": -0.6, "structure_is_from": "the Materials Project"}, {"formula": "C", "share_of_atoms": 0.344}, {"formula": "CH4", "space_group": "I-43m", "share_of_atoms": 0.156, "formation_energy_eV_per_atom": -0.258, "structure_is_from": "the Materials Project"}, {"formula": "HBr", "space_group": "Cmc2_1", "share_of_atoms": 0.125, "formation_energy_eV_per_atom": -0.264, "structure_is_from": "the Materials Project"}], "energy_above_that_mixture_meV_per_atom": 179}, "measured": ["Measured at 133 K: a = 7.943 Å, b = 13.295 Å, c = 7.699 Å and β = 104.12° (Jones and Vancea, CrystEngComm, 2003; COD 7204740). The relaxed volume is 3.2% smaller. In the measured cell, the relaxed fractional coordinates put every atom but H within 0.08 Å of its measured place, and every H within 0.28 Å. A measured place of H is often rough, above all where it was found with X-rays, which hardly see H and put it too near the atom that it is bonded to.", "Measured: volume 12.32 Å³/atom (133 K, diffraction)."], "structure": {"cell": {"a": 7.825, "b": 13.206, "c": 7.578, "beta": 103.05}, "sites": [["C", "4e", 0.0112, 0.1372, 0.2764], ["C", "4e", 0.1176, 0.6908, 0.8159], ["C", "4e", 0.1306, 0.7035, 0.3249], ["C", "4e", 0.2519, 0.631, 0.9133], ["C", "4e", 0.28, 0.6616, 0.4339], ["C", "4e", 0.3977, 0.6767, 0.0206], ["H", "4e", 0.0006, 0.6561, 0.734], ["H", "4e", 0.0376, 0.5634, 0.1937], ["H", "4e", 0.0896, 0.1723, 0.3977], ["H", "4e", 0.246, 0.5492, 0.909], ["H", "4e", 0.3033, 0.5807, 0.4484], ["H", "4e", 0.5139, 0.6854, 0.6116], ["H", "4e", 0.5067, 0.6354, 0.102], ["N", "4e", 0.4066, 0.722, 0.527], ["Br", "4e", 0.1786, 0.1084, 0.1206], ["Br", "4e", 0.3221, 0.0788, 0.7177]], "relaxed_in": "r²SCAN+rVV10", "before_relaxation": {"source": "a measured one from the Crystallography Open Database", "space_group": "P2_1/c", "cell": {"a": 7.943, "b": 13.295, "c": 7.699, "beta": 104.12}, "sites": [["C", "4e", 0.0117, 0.1374, 0.2741], ["C", "4e", 0.1212, 0.6927, 0.8214], ["C", "4e", 0.1311, 0.7028, 0.3278], ["C", "4e", 0.2571, 0.6351, 0.9175], ["C", "4e", 0.2789, 0.6592, 0.4341], ["C", "4e", 0.4009, 0.6821, 0.022], ["H", "4e", 0.0206, 0.6609, 0.7507], ["H", "4e", 0.037, 0.5738, 0.1921], ["H", "4e", 0.0739, 0.1719, 0.3852], ["H", "4e", 0.2513, 0.5637, 0.9114], ["H", "4e", 0.2896, 0.588, 0.4415], ["H", "4e", 0.481, 0.693, 0.595], ["H", "4e", 0.4948, 0.6436, 0.0902], ["N", "4e", 0.4068, 0.7179, 0.5265], ["Br", "4e", 0.174, 0.1081, 0.1237], ["Br", "4e", 0.3161, 0.08, 0.7166]]}}, "notes_on_the_results": {"notes": ["DFT reaches this structure both by itself and after a learned potential has taken the relaxation's first steps. No distortion of lower symmetry was looked for, except any that an order of spins or orbitals brings, so the crystal may be unstable against one.", "The strongest bonds, judged by their lengths, form separate C₆H₇NBr groups and single Br atoms, and the shortest contact between those is H–Br at 2.13 Å. Between atoms other than H it is N–Br at 3.16 Å.", "No moments survive from a start with parallel spins.", "The band gap is direct, at a point near k = (0.03, 0.02, 0.2). The valence bands are as high at a point near k = (0.07, 0, 0.33), to within 0.01 eV. The conduction bands are as low at the zone-boundary point k = (0, 0.5, 0), to within 0.01 eV. Here k is in the reciprocal axes of the conventional cell."]}, "run_times": {"relaxation_and_ground_state": ["The learned potential PET-MAD, first guess at the structure, which DFT may not use (64 atoms): 42 s on 4 vCPUs (AMD EPYC).", "r²SCAN+rVV10 single point, 2 runs (64 atoms, 12 k-points, spin-polarised): 13 to 35 s each on 16 vCPUs.", "r²SCAN+rVV10 relaxation, 4 runs (64 atoms): from 15 s (63 k-points, 2 steps) to 35 s (8 k-points, 7 steps) on 16 vCPUs, summing to 1.7 min.", "r²SCAN+rVV10 single point with band energies, 3 runs (64 atoms, 12 k-points): from 9 s (bands at 17 k-points) to 22 s (bands at 70 k-points) on 16 vCPUs (AMD EPYC), summing to 48 s.", "Together these used 56 vCPU-minutes."]}}